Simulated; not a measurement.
{"formula": "AgTlPo", "space_group": "Pnma", "property": "orbital make-up of the electronic states", "method": {"name": "r²SCAN+rVV10, with Löwdin's projections of the states", "program": "our DFT code", "known_error": "In our tests on 61 crystals, our DFT code and VASP agreed within 0.05 eV on a centre and 1 point on a share nine times in ten, but another choice of orbitals often changes a share by 10 to 60% of itself, and typically moves a centre by 0.1 eV, or by 0.3 for an early metal's d and 0.7 for a metal's p."}, "notes": ["Our DFT code projects the states on free atoms' orbitals, made orthogonal by Löwdin's method, and our own script averages over energy, so counts and shares are approximate.", "A shell's centre is the mean energy of the middle 80% of its filled states, over all its element's atoms, and its marks are the means around their 10% and 90% points. Its count includes its share of the bonds, so a formally empty shell has one too.", "Energies are from the valence-band top, and states are counted down to −12 eV, or −17 for Tl 6s, Tl 6p and Po 6p. A shell may have gaps between its marks, so its centre is a mean and needn't be a level. Weight in a distant band can pull a mark far out, and the centre too.", "The shares of the highest filled and the lowest empty state are means over any states that are degenerate with them. Those within 0.3 eV can differ, since a flatter band nearby can outweigh that state.", "The rest of the states lies in shells that aren't named, such as most elements' outer s, or in no orbital, as between the atoms. Most metals' empty p shells aren't projected on, so their neighbours' counts and shares take in part of that weight.", "These states are calculated without spin–orbit coupling, which would split Po 6p and Tl 6p, and could mix or swap the make-up of the band edges.", "The remaining notes are on the crystal's structure and ground state.", "Nearly all the compounds of Po from which the hull is built are copies of like elements' compounds, so a missing competing phase is likelier than usual.", "Without spin–orbit coupling, the gap in r²SCAN+rVV10 of a compound of Pb, Bi or Po can be far wider than the real one, as it is in PbTe and Bi₂Te₃.", "With spin–orbit coupling a gap in r²SCAN+rVV10 is usually too narrow, so it needn't be nearer the real one than the gap without."], "values": {"filled_shells": {"Ag 4d": {"electrons_per_atom": 9.8, "centre_eV": -4.35, "lower_mark_eV": -4.9, "upper_mark_eV": -3.3}, "Tl 6s": {"electrons_per_atom": 1.9, "centre_eV": -5.44, "lower_mark_eV": -6.8, "upper_mark_eV": -1.6}, "Tl 6p": {"electrons_per_atom": 1.2, "centre_eV": -3.53, "lower_mark_eV": -11.0, "upper_mark_eV": -1.1}, "Po 6p": {"electrons_per_atom": 4.4, "centre_eV": -2.43, "lower_mark_eV": -5.6, "upper_mark_eV": -0.6}}, "shares_within_0.3_eV_of_the_valence_band_top_percent": {"Po 6p": 70, "Ag 4d": 12, "Tl 6s": 9, "Tl 6p": 4, "the rest": 4}, "shares_within_0.3_eV_of_the_conduction_band_bottom_percent": {"Tl 6p": 50, "Po 6p": 18, "Ag 4d": 2, "Tl 6s": 2, "the rest": 29}, "shares_of_the_highest_filled_state_percent": {"Po 6p": 72, "Tl 6s": 16, "Ag 4d": 9, "Tl 6p": 1, "the rest": 2}, "shares_of_the_lowest_empty_state_percent": {"Tl 6p": 53, "Po 6p": 15, "Ag 4d": 2, "the rest": 30}}, "structure": {"cell": {"a": 8.536, "b": 5.001, "c": 8.244}, "sites": [["Ag", "4c", 0.1666, 0.25, 0.0899], ["Tl", "4c", 0.4845, 0.25, 0.8164], ["Po", "4c", 0.3061, 0.25, 0.4078]], "relaxed_in": "r²SCAN+rVV10", "starting_structure": "a guess, made by putting other elements into another crystal's structure, with its cell estimated from like compounds, by learned potentials and a fit to DFT's volumes"}, "ground_state": {"method": "r²SCAN+rVV10", "program": "our DFT code", "energy_above_hull_meV_per_atom": 14, "magnetic_order": "none"}, "run_times": {"this_property": ["Our DFT code, r²SCAN+rVV10 single point with density of states (12 atoms, 96 k-points, 539-point k-mesh for the density of states): 64 s on 16 vCPUs (Intel Xeon)."]}}